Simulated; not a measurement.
{"formula": "Y3Ga5O12", "space_group": "Ia-3d", "property": "pair of antisites", "of": {"defect": "Ga and Y on each other's sites", "charge": 0}, "method": {"name": "r²SCAN supercell, relaxed in a fixed cell", "program": "dft", "known_error": "It wasn't checked against measurement; in seven tests a larger cell changed it by up to 0.34 eV, and may change it by more where the two atoms aren't neighbours or leave their sites."}, "notes": ["Two nearby atoms of unlike elements, from among Ga and Y, were exchanged in a supercell of 80 atoms that repeats every 10.6 Å, and all atoms were relaxed in the fixed cell.", "Only the neutral defect was calculated, though in a crystal with a gap a charged one may cost less.", "An element's sites are numbered in the order in which the structure lists them.", "The remaining notes are on the crystal's structure and ground state.", "The gap in r²SCAN is typically 20 to 30% too narrow, by our tests."], "structure": {"cell": {"a": 12.282}, "sites": [["Y", "24c", 0.125, 0, 0.25], ["Ga", "16a", 0, 0, 0], ["Ga", "24d", 0.375, 0, 0.25], ["O", "96h", 0.0276, 0.0552, 0.6499]], "relaxed_in": "r²SCAN", "starting_structure": "a measured one from the Crystallography Open Database"}, "values": {"energy_to_exchange_two_nearby_atoms_eV": 2.82}, "ground_state": {"method": "r²SCAN", "program": "dft", "energy_above_hull_meV_per_atom": 0, "magnetic_order": "none"}, "notes_on_the_results": {"notes": ["The cheapest pair is Ga1–Y (3.43 Å), whose exchange takes 2.82 eV.", "The mean distance to the atoms that were nearest to each site goes from 1.99 to 2.20 Å with Y on Ga1's site (6 O) and from 2.39 to 2.40 Å with Ga on Y's site (8 O, which end at 1.96 to 3.27 Å). The distances that shorten by 0.4 Å or more, to under 3.6 Å, are 2 Ga–O from 2.44 to 1.96 Å, 1 Ga–Ga from 3.76 to 3.21 Å, 1 Ga–Ga from 3.76 to 3.32 Å, 1 Ga–O from 3.97 to 3.37 Å, 1 Ga–O from 3.97 to 3.48 Å, 1 O–O from 3.56 to 3.13 Å and 1 more, which may include new bonds. One Ga atom moves by 0.7 Å.", "The crystal's gap in r²SCAN is 4.27 eV, and the swap leaves no level deep in it, and no free electrons or holes. Its filled levels lie up to about 0.2 eV above the valence band.", "A learned potential (PET-OMat) gave DFT its first guess. It also pushed the atoms around this pair to look for other minima, and the lowest that it reached in that way led DFT to a higher form. Also relaxed: Ga1–Y (3.43 Å) from a pushed guess, 0.14 eV higher. A further pair was relaxed only with that potential, which puts Ga2–Y (3.07 Å) higher, though it can misrank them."]}, "run_times": {"this_property": ["The learned potential PET-OMat, relaxations of a supercell with an antisite pair (80 atoms, 2 defect positions): 44 s on 16 vCPUs (Intel Xeon).", "r²SCAN relaxation in a fixed cell, 3 runs (80 atoms, 2×2×2 k-mesh): from 37 s (6 steps) to 47 s (5 steps) on 16 vCPUs (AMD EPYC), summing to 2.1 min.", "r²SCAN single point, 7 runs (80 atoms): from 10 s to 79 s (both of those: 3×3×3 k-mesh) on 16 vCPUs (AMD EPYC), summing to 5.7 min.", "r²SCAN single point (80 atoms, 2×2×2 k-mesh): 72 s on 4 vCPUs (AMD EPYC 7R13).", "Together these used 2.4 vCPU-hours.", "Its runs, timed or not, include those on the perfect crystal."]}}